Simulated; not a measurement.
{"material": "Rh(001) on N-ended TaN(11−21) (ε-TaN structure)", "family": "metal films on ceramics with which they would react", "design": {"metal": "Rh(001)", "substrate": "epsilon-TaN(11-21):N"}, "interface": "Rh(001) on N-ended TaN(11−21) (ε-TaN structure)", "metal_structure": "fcc", "model": "A clean film on a clean face, at 0 K. It is strained to a common cell with at least six of its atoms to a layer, and never to a smaller one or a multiple of that, even where the two lattices match, so it usually meets the face at many different sites. The work of adhesion is the work to part them, or twice the metal's surface energy if that is less. The contact angle follows from it by the Young–Dupré equation.", "method": "r²SCAN+rVV10 with PAW at 450 eV, in the DFT code. The learned potential PET-MAD searched for the face's reconstruction and the film's placing, and DFT relaxed the lowest that it found, with the ceramic's lower half held and the film's outer layers rigid. There is no dipole correction. Each material's crystal and surface energy, and an insulator's band edges, were calculated once beforehand, and aren't among this design's timed runs.", "check_against_measurements": {"summary": "This method failed its check. On 45 pairs that would react, changes in the work of adhesion were 1.3 J/m² from those of liquid drops, mostly read at second hand, where 0.45 was allowed and predicting none gives 0.94. Under half of the large changes had the right sign. The drops' works were divided by 0.78, for temperature. A real drop lies on the products of its reaction, while this film lies on the unreacted crystal. The angle was not scored, and the height and any barrier are unchecked.", "properties": {}}, "warnings": ["This face's ending names its highest atoms, or an ionic crystal's highest cation, which needn't make up its whole outer plane."], "work_of_adhesion_J_per_m2": 3.96, "work_to_part_J_per_m2": 3.96, "work_to_part_before_sides_relax_J_per_m2": 4.73, "work_to_part_by_PET_MAD_J_per_m2": 3.11, "contact_angle_degrees": 73, "metal_surface_energy_J_per_m2": 3.08, "ceramic_surface_energy_mean_of_both_faces_J_per_m2": 3.29, "first_layer_above_highest_ceramic_atom_angstrom": 1.56, "first_layer_to_nearest_ceramic_atom": {"Rh–Ta": {"least_angstrom": 2.46, "mean_angstrom": 2.72}, "Rh–N": {"least_angstrom": 1.95, "mean_angstrom": 2.5}}, "in_the_top_angstrom_of_a_cell_of_the_bare_face": "2 N and 1 Ta", "area_angstrom2": 105.0, "film_principal_strains": [0.0533, -0.0076], "angle_as_laid_between_film_shortest_in_plane_bond_and_face_shortest_repeat_degrees": 17.5, "k_mesh": [4, 2, 1], "crystals": ["TaN is indexed in P-62m, with a = 5.189 Å, c = 2.904 Å, as DFT relaxed it. It started from the Crystallography Open Database's entry 2106407, which PET-MAD relaxed first."], "structure_relaxed_by_PET_MAD": {"cell_angstrom": [[5.946, 0.0, 0.0], [2.537, 17.658, 0.0], [0.0, 0.0, 26.719]], "elements": ["Ta", "Ta", "Ta", "N", "N", "N", "N", "N", "N", "N", "N", "N", "Ta", "Ta", "Ta", "Ta", "Ta", "Ta", "Ta", "Ta", "Ta", "N", "N", "N", "N", "N", "N", "N", "N", "N", "Ta", "Ta", "Ta", "Ta", "Ta", "Ta", "Ta", "Ta", "Ta", "N", "N", "N", "N", "N", "N", "N", "N", "N", "Ta", "Ta", "Ta", "Ta", "Ta", "Ta", "Ta", "Ta", "Ta", "N", "N", "N", "N", "N", "N", "N", "N", "N", "Ta", "Ta", "Ta", "Ta", "Ta", "Ta", "Ta", "Ta", "Ta", "N", "N", "N", "N", "N", "N", "N", "N", "N", "Ta", "Ta", "Ta", "Ta", "Ta", "Ta", "Rh", "Rh", "Rh", "Rh", "Rh", "Rh", "Rh", "Rh", "Rh", "Rh", "Rh", "Rh", "Rh", "Rh", "Rh", "Rh", "Rh", "Rh", "Rh", "Rh", "Rh", "Rh", "Rh", "Rh", "Rh", "Rh", "Rh", "Rh", "Rh", "Rh", "Rh", "Rh", "Rh", "Rh", "Rh", "Rh", "Rh", "Rh", "Rh", "Rh", "Rh", "Rh", "Rh", "Rh", "Rh", "Rh", "Rh", "Rh", "Rh", "Rh", "Rh", "Rh", "Rh", "Rh", "Rh", "Rh"], "positions_angstrom": [[6.749, 13.123, 13.69], [5.158, 1.379, 13.749], [5.518, 7.275, 13.845], [3.819, 16.001, 13.615], [2.047, 4.33, 13.657], [2.845, 10.156, 13.578], [6.153, 14.992, 13.975], [4.395, 3.169, 13.791], [5.155, 9.195, 13.827], [6.305, 17.634, 13.314], [4.424, 5.759, 13.108], [5.4, 11.722, 13.178], [7.755, 16.02, 13.159], [6.002, 4.29, 13.134], [6.818, 10.117, 13.122], [3.42, 12.048, 13.126], [1.766, 0.274, 13.212], [2.467, 6.287, 13.274], [4.825, 14.995, 12.198], [3.078, 3.318, 12.236], [3.898, 9.148, 12.177], [7.594, 11.839, 11.795], [5.945, 0.058, 11.859], [6.728, 5.952, 11.822], [6.58, 15.682, 11.34], [4.883, 3.878, 11.311], [5.7, 9.773, 11.307], [3.94, 13.346, 11.416], [2.285, 1.601, 11.49], [3.039, 7.458, 11.434], [7.824, 13.889, 11.135], [6.147, 2.097, 11.132], [6.932, 7.98, 11.14], [5.548, 11.915, 11.104], [3.872, 0.157, 11.159], [4.67, 6.033, 11.107], [3.402, 16.672, 10.261], [1.69, 4.912, 10.248], [2.536, 10.795, 10.228], [6.176, 13.459, 9.768], [4.484, 1.687, 9.768], [5.33, 7.573, 9.768], [5.161, 17.325, 9.424], [3.47, 5.553, 9.424], [4.315, 11.439, 9.424], [2.493, 15.014, 9.424], [0.802, 3.241, 9.424], [1.648, 9.128, 9.424], [4.092, 13.577, 9.216], [2.4, 1.805, 9.216], [3.246, 7.691, 9.216], [6.356, 15.539, 9.216], [4.664, 3.767, 9.216], [5.51, 9.653, 9.216], [7.059, 12.441, 8.24], [5.368, 0.669, 8.24], [6.214, 6.555, 8.24], [4.784, 15.069, 7.776], [3.093, 3.297, 7.776], [3.938, 9.183, 7.776], [2.9, 13.083, 7.514], [1.209, 1.311, 7.514], [2.055, 7.197, 7.514], [7.015, 16.646, 7.514], [5.324, 4.874, 7.514], [6.17, 10.76, 7.514], [2.683, 15.224, 7.27], [0.992, 3.452, 7.27], [1.837, 9.338, 7.27], [4.927, 17.165, 7.268], [3.236, 5.393, 7.268], [4.081, 11.279, 7.268], [5.708, 14.0, 6.273], [4.017, 2.227, 6.273], [4.863, 8.114, 6.273], [3.295, 16.781, 5.946], [1.604, 5.009, 5.946], [2.45, 10.895, 5.946], [7.468, 14.719, 5.5], [5.776, 2.947, 5.5], [6.622, 8.833, 5.5], [4.743, 12.358, 5.503], [3.052, 0.586, 5.503], [3.898, 6.472, 5.503], [2.627, 12.909, 5.502], [0.936, 1.137, 5.502], [1.782, 7.023, 5.502], [7.224, 16.893, 5.502], [5.533, 5.121, 5.502], [6.379, 11.007, 5.502], [12.007, 11.898, 15.728], [9.508, 13.157, 15.417], [7.393, 14.691, 15.663], [10.684, 15.596, 15.401], [8.492, 17.14, 15.599], [11.901, 18.039, 15.472], [9.725, 19.554, 15.355], [13.285, 20.88, 15.7], [10.89, 22.047, 15.641], [8.604, 23.285, 15.695], [12.136, 24.578, 15.67], [9.858, 25.743, 15.514], [13.392, 27.083, 15.745], [8.446, 10.587, 15.516], [6.704, 10.039, 17.496], [10.188, 11.342, 17.48], [7.855, 12.594, 17.447], [11.394, 13.861, 17.437], [9.079, 15.128, 17.499], [12.625, 16.415, 17.504], [10.291, 17.66, 17.487], [7.914, 18.915, 17.439], [11.473, 20.13, 17.459], [9.148, 21.364, 17.511], [12.704, 22.711, 17.508], [10.347, 23.925, 17.531], [13.973, 25.206, 17.504], [11.571, 26.468, 17.501], [12.023, 11.968, 19.325], [9.656, 13.23, 19.325], [7.288, 14.491, 19.325], [10.868, 15.752, 19.325], [8.5, 17.013, 19.325], [12.079, 18.275, 19.325], [9.712, 19.536, 19.325], [13.291, 20.797, 19.325], [10.924, 22.059, 19.325], [8.557, 23.32, 19.325], [12.136, 24.581, 19.325], [9.769, 25.842, 19.325], [13.348, 27.104, 19.325], [8.444, 10.707, 19.325], [6.654, 10.076, 21.219], [10.233, 11.338, 21.219], [7.866, 12.599, 21.219], [11.445, 13.86, 21.219], [9.078, 15.122, 21.219], [12.657, 16.383, 21.219], [10.29, 17.644, 21.219], [7.922, 18.905, 21.219], [11.502, 20.167, 21.219], [9.134, 21.428, 21.219], [12.714, 22.689, 21.219], [10.346, 23.951, 21.219], [13.926, 25.212, 21.219], [11.558, 26.473, 21.219]]}, "structure_relaxed_by_DFT": {"cell_angstrom": [[5.946, 0.0, 0.0], [2.537, 17.658, 0.0], [0.0, 0.0, 26.719]], "elements": ["Ta", "Ta", "Ta", "N", "N", "N", "N", "N", "N", "N", "N", "N", "Ta", "Ta", "Ta", "Ta", "Ta", "Ta", "Ta", "Ta", "Ta", "N", "N", "N", "N", "N", "N", "N", "N", "N", "Ta", "Ta", "Ta", "Ta", "Ta", "Ta", "Ta", "Ta", "Ta", "N", "N", "N", "N", "N", "N", "N", "N", "N", "Ta", "Ta", "Ta", "Ta", "Ta", "Ta", "Ta", "Ta", "Ta", "N", "N", "N", "N", "N", "N", "N", "N", "N", "Ta", "Ta", "Ta", "Ta", "Ta", "Ta", "Ta", "Ta", "Ta", "N", "N", "N", "N", "N", "N", "N", "N", "N", "Ta", "Ta", "Ta", "Ta", "Ta", "Ta", "Rh", "Rh", "Rh", "Rh", "Rh", "Rh", "Rh", "Rh", "Rh", "Rh", "Rh", "Rh", "Rh", "Rh", "Rh", "Rh", "Rh", "Rh", "Rh", "Rh", "Rh", "Rh", "Rh", "Rh", "Rh", "Rh", "Rh", "Rh", "Rh", "Rh", "Rh", "Rh", "Rh", "Rh", "Rh", "Rh", "Rh", "Rh", "Rh", "Rh", "Rh", "Rh", "Rh", "Rh", "Rh", "Rh", "Rh", "Rh", "Rh", "Rh", "Rh", "Rh", "Rh", "Rh", "Rh", "Rh"], "positions_angstrom": [[6.674, 13.108, 13.662], [5.121, 1.378, 13.743], [5.596, 7.282, 13.802], [3.854, 16.009, 13.588], [2.084, 4.317, 13.594], [2.88, 10.176, 13.556], [6.21, 15.011, 14.007], [4.416, 3.181, 13.768], [5.18, 9.182, 13.781], [6.288, 17.591, 13.286], [4.457, 5.764, 13.119], [5.367, 11.663, 13.137], [7.773, 16.011, 13.142], [6.019, 4.275, 13.128], [6.844, 10.094, 13.098], [3.412, 12.063, 13.154], [1.747, 0.27, 13.23], [2.491, 6.231, 13.272], [4.837, 14.993, 12.167], [3.095, 3.285, 12.175], [3.902, 9.158, 12.141], [7.596, 11.868, 11.833], [5.948, 0.064, 11.86], [6.74, 5.97, 11.841], [6.582, 15.682, 11.324], [4.88, 3.891, 11.302], [5.703, 9.783, 11.284], [3.928, 13.349, 11.38], [2.261, 1.577, 11.435], [3.048, 7.466, 11.404], [7.813, 13.89, 11.128], [6.136, 2.098, 11.134], [6.936, 7.987, 11.14], [5.54, 11.915, 11.096], [3.87, 0.153, 11.147], [4.67, 6.034, 11.115], [3.394, 16.676, 10.25], [1.681, 4.916, 10.241], [2.52, 10.808, 10.225], [6.176, 13.459, 9.768], [4.484, 1.687, 9.768], [5.33, 7.573, 9.768], [5.161, 17.325, 9.424], [3.47, 5.553, 9.424], [4.315, 11.439, 9.424], [2.493, 15.014, 9.424], [0.802, 3.241, 9.424], [1.648, 9.128, 9.424], [4.092, 13.577, 9.216], [2.4, 1.805, 9.216], [3.246, 7.691, 9.216], [6.356, 15.539, 9.216], [4.664, 3.767, 9.216], [5.51, 9.653, 9.216], [7.059, 12.441, 8.24], [5.368, 0.669, 8.24], [6.214, 6.555, 8.24], [4.784, 15.069, 7.776], [3.093, 3.297, 7.776], [3.938, 9.183, 7.776], [2.9, 13.083, 7.514], [1.209, 1.311, 7.514], [2.055, 7.197, 7.514], [7.015, 16.646, 7.514], [5.324, 4.874, 7.514], [6.17, 10.76, 7.514], [2.683, 15.224, 7.27], [0.992, 3.452, 7.27], [1.837, 9.338, 7.27], [4.927, 17.165, 7.268], [3.236, 5.393, 7.268], [4.081, 11.279, 7.268], [5.708, 14.0, 6.273], [4.017, 2.227, 6.273], [4.863, 8.114, 6.273], [3.295, 16.781, 5.946], [1.604, 5.009, 5.946], [2.45, 10.895, 5.946], [7.468, 14.719, 5.5], [5.776, 2.947, 5.5], [6.622, 8.833, 5.5], [4.743, 12.358, 5.503], [3.052, 0.586, 5.503], [3.898, 6.472, 5.503], [2.627, 12.909, 5.502], [0.936, 1.137, 5.502], [1.782, 7.023, 5.502], [7.224, 16.893, 5.502], [5.533, 5.121, 5.502], [6.379, 11.007, 5.502], [12.013, 11.898, 15.72], [9.552, 13.171, 15.442], [7.369, 14.6, 15.667], [10.721, 15.596, 15.398], [8.478, 17.046, 15.598], [11.923, 18.085, 15.451], [9.692, 19.492, 15.395], [13.289, 20.863, 15.687], [10.896, 22.009, 15.595], [8.618, 23.253, 15.678], [12.158, 24.564, 15.633], [9.871, 25.704, 15.514], [13.381, 27.039, 15.699], [8.422, 10.608, 15.489], [6.69, 10.008, 17.466], [10.192, 11.284, 17.452], [7.866, 12.574, 17.43], [11.384, 13.83, 17.427], [9.084, 15.12, 17.477], [12.632, 16.402, 17.464], [10.29, 17.631, 17.462], [7.916, 18.884, 17.424], [11.474, 20.091, 17.424], [9.148, 21.34, 17.481], [12.707, 22.682, 17.471], [10.362, 23.904, 17.496], [13.969, 25.169, 17.469], [11.567, 26.449, 17.464], [12.022, 11.939, 19.295], [9.654, 13.2, 19.295], [7.287, 14.461, 19.295], [10.866, 15.722, 19.295], [8.499, 16.984, 19.295], [12.078, 18.245, 19.295], [9.711, 19.506, 19.295], [13.29, 20.768, 19.295], [10.923, 22.029, 19.295], [8.555, 23.29, 19.295], [12.135, 24.552, 19.295], [9.767, 25.813, 19.295], [13.346, 27.074, 19.295], [8.442, 10.677, 19.295], [6.653, 10.047, 21.189], [10.232, 11.308, 21.189], [7.865, 12.569, 21.189], [11.444, 13.831, 21.189], [9.077, 15.092, 21.189], [12.656, 16.353, 21.189], [10.288, 17.614, 21.189], [7.921, 18.876, 21.189], [11.5, 20.137, 21.189], [9.133, 21.398, 21.189], [12.712, 22.66, 21.189], [10.345, 23.921, 21.189], [13.924, 25.182, 21.189], [11.557, 26.444, 21.189]]}, "notes_on_the_results": {"warnings": ["By PET-MAD's energies of known phases, these two would react, by 0.14 eV an atom. This is their contact before any new phase has grown."]}, "run_times": ["search of a film's placings with PET-MAD (146 atoms): 145 s on 16 vCPUs (AMD EPYC).", "r²SCAN+rVV10 relaxation of a slab, 5 runs (56 to 146 atoms): 34 to 734 s each on 16 vCPUs (AMD EPYC)."]}